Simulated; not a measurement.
{"formula": "RaNiF4", "space_group": "Cmc2_1", "property": "band gap", "method": {"name": "HSE06, without phonons or spin–orbit coupling, but for the values that name the coupling", "program": "dft", "known_error": "In our tests on 44 magnetic insulators of 3d metals, HSE06 missed the measured gap, mostly an edge of absorption, by 0.7 eV on average, and was usually too wide."}, "notes": ["Whether the gap is direct is judged in the zone of the magnetic cell, which is twice as large as the crystal's primitive cell and folds its bands.", "Excitations within a partly filled d shell can absorb light far below this gap.", "That is with the moments along c, and is only an estimate, since a magnet's band edges may be other states in the two methods.", "The remaining notes are on the crystal's structure and ground state.", "Nearly all the compounds of Ra from which the hull is built are copies of like elements' compounds, so a missing competing phase is likelier than usual.", "r²SCAN+U can choose the wrong magnetic order, or give one to a crystal that really has none."], "caution": "The crystal's structure or ground state is in some doubt; see the notes after the results.", "structure": {"cell": {"a": 4.239, "b": 14.395, "c": 5.881}, "sites": [["Ra", "4a", 0, 0.1381, 0], ["Ni", "4a", 0, 0.4077, 0.012], ["F", "4a", 0, 0.0827, 0.5117], ["F", "4a", 0, 0.3077, 0.2362], ["F", "4a", 0, 0.3179, 0.7648], ["F", "4a", 0, 0.491, 0.2838]], "relaxed_in": "r²SCAN+U (U = 2.4 eV on Ni)", "starting_structure": "a guess, made by putting other elements into another crystal's structure, with its cell estimated from like compounds, by learned potentials and a fit to DFT's volumes"}, "values": {"band_gap_eV": 6.11, "gap_type": "direct", "least_direct_gap_eV": 6.11, "band_gap_with_spin_orbit_eV": 6.06, "sizes_of_the_largest_moments_within_atomic_spheres_μB": {"Ni": 1.73}}, "ground_state": {"method": "r²SCAN+U", "program": "dft", "energy_above_hull_meV_per_atom": 4, "band_gap_eV": 4.96, "band_gap_with_spin_orbit_eV": 4.91, "magnetic_order": "antiferromagnetic"}, "notes_on_the_results": {"notes": ["The gap with spin–orbit coupling is HSE06's, less the 0.05 eV that the coupling takes from the gap in r²SCAN+U on this structure.", "The remaining notes are on the crystal's structure and ground state.", "The crystal's relaxation moved far from the starting structure."]}, "run_times": {"this_property": ["HSE06 single point with band energies (24 atoms, 12 k-points, bands at 3 k-points, spin-polarised): 68 s on 32 vCPUs (Intel Xeon)."]}}